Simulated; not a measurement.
{"material": "amorphous Ga₂₀Ge₁₈S₅₀Se₁₂", "nominal_atomic_percent": {"Ga": 20.0, "Ge": 18.0, "S": 50.0, "Se": 12.0}, "how_its_cells_were_made": "A learned potential (a NEP) cooled 6 melts of about 100 atoms (starting temperature 1200 K) at 0.7 K/ps, under 0.3 GPa, and another, PET-MAD, annealed them. VASP, in r²SCAN+rVV10 without spin, then relaxed each glass's atoms and volume at 0 K. The melts were cooled under a load, which was chosen to bring six trial glasses near their measured densities. So fast a quench leaves more disorder than a real glass has, and the composition may really crystallise or unmix.", "cell": "Number 4 of 6. One cell's values scatter about the glass's.", "atoms_in_the_cell": {"Ga": 20, "Ge": 18, "S": 50, "Se": 12}, "structure": {"method": "A learned potential's quench, last relaxed in r²SCAN+rVV10 by our DFT code.", "cubic_cell_side_angstrom": 13.767, "positions_angstrom": {"Ga": [[2.14, 9.56, 2.45], [6.35, 2.09, 6.46], [11.51, 4.32, 13.23], [3.79, 9.6, 8.55], [10.45, 9.9, 4.45], [4.44, 1.81, 8.77], [6.02, 1.12, 1.57], [1.66, 4.95, 3.96], [1.8, 4.88, 9.24], [9.73, 1.86, 0.75], [7.93, 1.54, 8.85], [11.29, 0.62, 9.12], [10.94, 2.37, 6.35], [1.13, 10.58, 7.98], [11.74, 12.51, 6.71], [0.04, 11.69, 0.34], [8.14, 8.42, 2.65], [3.12, 11.59, 5.14], [3.25, 3.74, 6.15], [5.27, 10.21, 2.99]], "Ge": [[3.1, 3.45, 1.35], [4.35, 7.11, 1.48], [6.02, 0.99, 11.68], [9.6, 6.65, 12.94], [11.67, 13.45, 13.02], [13.5, 4.85, 6.45], [0.7, 6.03, 12.98], [0.12, 11.22, 4.38], [3.35, 3.4, 11.72], [2.87, 7.21, 6.13], [8.19, 8.81, 10.66], [7.02, 7.88, 8.21], [9.07, 7.41, 5.51], [1.83, 10.43, 11.39], [6.68, 9.19, 13.65], [11.29, 6.99, 2.92], [12.47, 10.08, 10.62], [8.08, 1.92, 3.73]], "S": [[10.17, 8.14, 11.39], [13.13, 13.74, 0.9], [13.43, 5.14, 8.62], [10.4, 9.13, 2.28], [5.65, 7.85, 3.18], [8.99, 6.3, 3.53], [10.04, 2.5, 8.49], [7.93, 6.24, 6.98], [1.83, 8.41, 8.22], [3.64, 10.95, 1.7], [0.56, 6.56, 5.21], [4.04, 1.63, 6.48], [1.88, 9.64, 4.75], [5.25, 8.59, 7.15], [11.49, 4.49, 5.67], [1.05, 3.22, 5.58], [5.81, 13.58, 13.54], [9.59, 13.56, 0.06], [7.12, 3.49, 4.92], [11.41, 6.53, 0.47], [7.4, 10.42, 11.98], [11.47, 11.97, 4.39], [5.55, 3.22, 11.9], [6.74, 7.14, 10.3], [0.49, 11.61, 9.92], [13.27, 4.53, 11.85], [8.4, 9.6, 8.61], [11.95, 11.18, 12.77], [13.17, 10.68, 6.59], [7.38, 0.24, 7.12], [7.78, 7.24, 0.42], [11.61, 2.89, 1.15], [3.92, 10.08, 10.74], [13.71, 10.21, 2.17], [7.22, 10.47, 1.65], [4.67, 8.34, 13.37], [1.99, 11.86, 13.01], [1.43, 12.99, 4.36], [3.86, 5.08, 4.44], [3.41, 5.39, 7.73], [2.23, 7.36, 1.99], [2.32, 2.34, 13.32], [4.68, 5.02, 0.75], [10.46, 12.36, 8.53], [8.17, 9.43, 4.91], [8.14, 1.0, 11.02], [5.31, 11.34, 4.88], [1.08, 4.16, 1.97], [0.4, 8.75, 11.72], [7.01, 0.05, 3.33]], "Se": [[4.06, 1.87, 2.74], [4.65, 13.65, 10.12], [11.22, 8.2, 5.98], [3.14, 11.82, 7.59], [2.26, 2.51, 9.75], [12.82, 0.88, 7.11], [9.36, 4.5, 12.1], [12.28, 1.11, 11.24], [6.28, 3.38, 8.58], [10.23, 1.27, 4.35], [2.77, 5.74, 11.34], [7.77, 2.98, 1.5]]}}, "density": {"method": "The volume that VASP's r²SCAN+rVV10 gave after the learned potential's quench.", "known_error": "It was about 4% under the measured density in 32 chalcogenide glasses and films.", "g_per_cm3": 3.34}, "thermal_conductivity": {"method": "Calculated by the harmonic theory of Allen and Feldman, in r²SCAN+rVV10 without spin, by our plane-wave PAW DFT code. That relaxed the cell's atoms again at its volume, to 0.003 eV/Å, and found its force constants by perturbation theory, at 420 eV and Γ. They were interpolated to 4×4×4 wavevectors, with the long-ranged forces of the Born charges. A mode's diffusivity sums its couplings to the others by the heat flux, and we gave that sum's delta function a Gaussian's standard deviation of 0.61 meV, which is four spacings of the lower half of the modes. The modes have Bose–Einstein statistics, and the structure is frozen at every temperature. Anharmonicity, the long free paths of sound waves, any electrons' heat and a film's interfaces are left out.", "known_error": "It usually reads low, and it failed its check on changes. For about 35 chalcogenide glasses and films at room temperature, it gave a median of about 0.75 of the measured value, and 0.6 to 1.15 for eight in ten. Most bulk selenides read about 0.7, as did Ge₂Sb₂Te₅, the best-measured film, while one laboratory's films and two Te-rich glasses mostly read high. It followed the changes among bulk Ge–Ga–Se glasses, but among like tellurides it did worse than assuming none. Other temperatures are unchecked, and many such glasses soften or crystallise below 600 K.", "cautions": ["Some of these results are doubtful; see the notes after them."], "at_300_k_w_per_m_k": 0.221, "along_x_y_and_z_at_300_k_w_per_m_k": [0.219, 0.14, 0.302], "by_temperature_w_per_m_k": {"100 K": 0.177, "150 K": 0.198, "200 K": 0.21, "250 K": 0.217, "300 K": 0.221, "400 K": 0.225, "500 K": 0.227, "600 K": 0.228}, "notes_on_the_results": {"cautions": ["In this cell, some interpolated modes away from Γ are imaginary, and are left out."]}}, "dielectric_response": {"method": "Perturbation theory in r²SCAN+rVV10 by our DFT code, on one shifted k-point, with the ions' part from the harmonic modes at Γ. One soft mode can dominate that part in a cell.", "known_error": "These weren't checked against measurements, and defect levels in a quenched cell's gap can inflate them. In 99 chalcogenide cells the electronic constant was a median 6% above that of a method in VASP, and the static one 9%.", "electronic_dielectric_constant": 5.19, "static_dielectric_constant": 8.71, "mean_born_charges_e": {"Ga": 2.33, "Ge": 2.54, "S": -1.53, "Se": -1.32}}, "run_times": ["r²SCAN+rVV10 relaxation, perturbation theory with a field and Allen–Feldman sums in our DFT code (100 atoms): 1,406 s on 16 vCPUs (AMD EPYC)."]}